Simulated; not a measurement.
{"formula": "KLi2TiCl6", "space_group": "P-1", "property": "a calculation that gave no result", "of": {"calculation": "magnetocrystalline anisotropy", "settings": {"functional": "r2SCAN", "self-consistent": false}}, "method": {"name": "magnetocrystalline anisotropy, for the crystal as relaxed in r²SCAN+U+rVV10 (U = 1.4 eV on Ti)", "program": "dft"}, "notes": ["The remaining notes are on the crystal's structure and ground state.", "The crystal's structure is within 0.1 Å of space group R-3.", "In our tests on five chlorides and bromides, the gap in r²SCAN with a U was up to 1.5 eV too narrow.", "r²SCAN+U+rVV10 can choose the wrong magnetic order, or give one to a crystal that really has none.", "A U can give moments to a compound with one d electron that really has none, as it does the metal SrVO₃, and VO₂, whose ions really pair.", "With a U, an order of the d orbitals can distort a crystal far more than it really does."], "caution": "The crystal's structure or ground state is in some doubt; see the notes after the results.", "structure": {"cell": {"a": 6.247, "b": 6.259, "c": 8.135, "alpha": 67.6, "beta": 67.48, "gamma": 60.48}, "sites": [["K", "1a", 0, 0, 0], ["Li", "2i", 0.1696, 0.17, 0.4863], ["Ti", "1h", 0.5, 0.5, 0.5], ["Cl", "2i", 0.1162, 0.439, 0.6906], ["Cl", "2i", 0.242, 0.8845, 0.3102], ["Cl", "2i", 0.4365, 0.756, 0.6902]], "relaxed_in": "r²SCAN+U+rVV10 (U = 1.4 eV on Ti)", "starting_structure": "a calculated one from the Alexandria database"}, "ground_state": {"method": "r²SCAN+U+rVV10", "program": "dft", "energy_above_hull_meV_per_atom": 10, "magnetic_order": "ferromagnetic", "kind_of_order_is_decided_in_this_method": false}, "notes_on_the_results": {"notes": ["The anisotropy is not settled, since second variation couldn't be solved, and self-consistent runs alone aren't made for an order of so low a symmetry. The finest k-mesh has 80 points, with a smearing of 0.05 eV.", "The remaining notes are on the crystal's structure and ground state.", "The crystal's relaxation began in space group R-3 with 10 atoms in the primitive cell, and didn't keep that symmetry.", "The magnetic order is undecided, since the lowest states are too close to rank with confidence.", "The gap depends on the order: in r²SCAN+U+rVV10 and on the same k-points, another state, with opposed spins and no net moment, has a gap that is 0.15 eV wider."]}, "run_times": {"this_calculation": ["r²SCAN single point with force-theorem magnetic anisotropy, stopped by an error (10 atoms, 48 k-points, spin-polarised): 43 s on 16 vCPUs (Intel Xeon).", "r²SCAN single point (10 atoms, 48 k-points, spin-polarised): 60 s on 4 vCPUs (Intel Xeon).", "r²SCAN single point (10 atoms, 80 k-points, spin-polarised): 15 s on 16 vCPUs (AMD EPYC).", "pymatgen, Ewald sums of magnetic dipoles: 1 s on 4 vCPUs (AMD EPYC).", "Together these used 20 vCPU-minutes."]}}